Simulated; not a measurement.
{"formula": "K2Mn2(P2O7)F2", "space_group": "Pbcn", "property": "magnetic ordering temperature, exchange couplings and magnons", "method": {"name": "r²SCAN+U (U = 1.7 eV on Mn) fit to collinear orders' energies, with a classical Monte Carlo", "program": "The DFT code and UppASD 6.0.2", "known_error": "On oxides and fluorides with a U it was mostly too low, and came within a quarter of the measured ordering temperature for 7 of 9 in our first test but only 1 of 11 in a second, where it gave 0.1 to 2 times the measured one, and it was far too high for a ferromagnetic iodide."}, "notes": ["These values belong to the calculated collinear order, which may well not be the real one, and another order would have others.", "The couplings are from the energies of collinear orders, with the relaxed crystal held. 17 runs were made, in cells of up to 120 atoms. The k-meshes have 8 to 12 points.", "The magnons are from linear spin-wave theory without anisotropy.", "The Curie–Weiss temperature is much rougher than an ordering temperature, and can have the wrong sign where couplings compete.", "A coupling's neighbours are the number of such pairs that an atom of its first site has, on average.", "With the same couplings, quantum spins S would have mean-field and Curie–Weiss temperatures (S + 1)/S times as large as these classical ones.", "With a U the couplings and magnons may still be too strong. Classical spins order too low, which can hide that in the temperature.", "An element's sites are numbered as they come in the structure.", "The remaining notes are on the crystal's structure and ground state.", "In our tests on oxides of divalent Mn or Ni, the gap in r²SCAN with a U was mostly too narrow, by up to 1.8 eV.", "r²SCAN+U can choose the wrong magnetic order, or give one to a crystal that really has none."], "caution": "The crystal's structure or ground state is in some doubt; see the notes after the results.", "structure": {"cell": {"a": 6.903, "b": 11.308, "c": 10.636}, "sites": [["K", "8d", -0.0022, 0.3257, 0.0632], ["Mn", "4a", 0, 0, 0], ["Mn", "4c", 0, 0.8339, 0.25], ["P", "8d", 0.2156, 0.4219, 0.7499], ["O", "4c", 0, 0.5184, 0.25], ["O", "8d", 0.1738, 0.014, 0.8272], ["O", "8d", 0.1996, 0.3024, 0.8144], ["O", "8d", 0.2224, 0.0871, 0.1137], ["F", "8d", 0.1221, 0.1551, 0.5721]], "relaxed_in": "r²SCAN+U (U = 1.7 eV on Mn)", "starting_structure": "a measured one from the Crystallography Open Database"}, "values": {"neel_temperature_K": 4.6, "mean_field_temperature_K": 7.9, "curie_weiss_temperature_K": 0.17, "model_keeps_the_order": true, "magnon_bandwidth_meV": 1.2, "fastest_magnon_speed_km_per_s": 0.17, "slowest_magnon_speed_km_per_s": 0.05, "mean_spins_with_what_they_induce_μB": {"Mn1": 5.0, "Mn2": 5.0}, "chief_couplings": [{"pair": "Mn1–Mn2", "distance_Å": 3.26, "neighbours": 2, "spins": "parallel", "J_meV": 0.5}, {"pair": "Mn1–Mn2", "distance_Å": 5.77, "neighbours": 2, "spins": "opposed", "J_meV": 0.06}, {"pair": "Mn1–Mn2", "distance_Å": 5.77, "neighbours": 2, "spins": "opposed", "J_meV": 0.01}, {"pair": "Mn1–Mn1", "distance_Å": 5.32, "neighbours": 2, "spins": "parallel", "J_meV": -0.15}, {"pair": "Mn2–Mn2", "distance_Å": 6.51, "neighbours": 2, "spins": "parallel", "J_meV": -0.04}, {"pair": "Mn2–Mn2", "distance_Å": 6.62, "neighbours": 4, "spins": "opposed", "J_meV": -0.44}, {"pair": "Mn2–Mn2", "distance_Å": 6.62, "neighbours": 4, "spins": "opposed", "J_meV": -0.02}]}, "ground_state": {"method": "r²SCAN+U", "program": "dft", "energy_above_hull_meV_per_atom": 0, "magnetic_order": "antiferromagnetic", "kind_of_order_is_decided_in_this_method": false}, "notes_on_the_results": {"notes": ["They are fitted to E = −Σ J e·e over pairs of unit vectors, so a positive J favours parallel spins. There are 10 couplings, out to 6.9 Å, which take in those of longer bonds. Of the couplings, 3 are too small to tell from none, and taken as none. The fit misses the energies by 0.01 meV per spin, where those energies span 1.9 meV per spin.", "All of one atom's couplings add up to: Mn1 +0.57, Mn2 +2.59 meV. In such a sum each counts as positive where it favours this order. In the model, parallel spins lie 0.77 meV per spin above this order, with the structure held.", "In the model this order is stable against every small turn, so no spiral, canting or other order lies lower.", "The remaining notes are on the crystal's structure and ground state.", "The magnetic order is undecided, since the lowest states are too close to rank with confidence."]}, "run_times": {"this_property": ["r²SCAN+U single point, 17 runs (spin-polarised): from 12 s (60 atoms, 12 k-points) to 2.1 min (120 atoms, 8 k-points) on 16 vCPUs, summing to 13 min.", "UppASD, classical Heisenberg Monte Carlo temperature scan with the model's ground state and spin waves (8 spins and 48 couplings per cell, supercells of some thousands of spins): 40 s on 16 vCPUs (AMD EPYC).", "Together these used 3.5 vCPU-hours."]}}